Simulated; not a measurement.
{"formula": "Cu3Se8", "space_group": "R-3", "property": "plasma frequency and Fermi velocity", "method": {"name": "r²SCAN", "program": "The DFT code and BoltzTraP2 26.3.1", "known_error": "In our tests on 28 metals, its plasma frequencies missed the measured ones by 13% in the median and were mostly too high, most of all in the magnets Fe and FeSn, at 1.7 and 2.6 times the measured."}, "notes": ["BoltzTraP2 interpolated the bands from 178 irreducible k-points. The sums over the Fermi surface are at 300 K, without spin–orbit coupling. The plasma frequency is Drude's, unscreened. All electrons are taken to have one mean free path λ, which isn't calculated. Correlations that make electrons heavier are left out."], "values": {"plasma_frequency_eV": 3.53, "rms_fermi_velocity_1e5_m_per_s": 3.56, "resistivity_times_mean_free_path_1e-16_ohm_m2": 15.1, "lowest_plasma_frequency_eV": 3.4, "highest_plasma_frequency_eV": 3.59, "resistivity_times_mean_free_path_along_best_axis_1e-16_ohm_m2": 14.7, "resistivity_times_mean_free_path_along_worst_axis_1e-16_ohm_m2": 16.0}, "structure": {"cell": {"a": 8.698, "c": 10.381}, "sites": [["Cu", "9d", 0.5, 0, 0.5], ["Se", "6c", 0, 0, 0.1122], ["Se", "18f", 0.0222, 0.2626, 0.3708]], "relaxed_in": "r²SCAN", "starting_structure": "a calculated one from the Alexandria database"}, "ground_state": {"method": "r²SCAN", "program": "dft", "energy_above_hull_meV_per_atom": 76, "magnetic_order": "none"}, "notes_on_the_results": {"notes": ["The plasma frequency is 3.59 eV in the ab plane and 3.40 along c, with a root mean square of 3.53. On their own k-mesh, these sums have 0.77 states per eV and atom at the Fermi level.", "The resistivity times λ is 14.7 × 10⁻¹⁶ Ω m² in the ab plane and 16.0 along c, with a harmonic mean of 15.1."]}, "run_times": {"this_property": ["r²SCAN single point with band energies, 3 runs (11 atoms, 250 k-points): from 12 s (bands at 320 k-points) to 24 s (bands at 178 k-points) on 16 vCPUs, summing to 60 s.", "BoltzTraP2, band interpolation and Boltzmann transport, 2 runs (11 atoms, 5 bands): 3 s (178 irreducible k-points) and 5 s (59 irreducible k-points) on 4 vCPUs (Intel Xeon).", "Together these used 17 vCPU-minutes."]}}